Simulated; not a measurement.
{"formula": "ZnAlAsS", "space_group": "R3m", "property": "surface energy and band edges", "of": {"face": "(0 1 -1 5)", "terminations": ["As, with Al at 0.31 Å beneath it as cut", "Zn, with S at 0.30 Å beneath it as cut"]}, "method": {"name": "r²SCAN on a slab", "program": "dft"}, "notes": ["The cut breaks 3.0 Al–As (2.41 Å), 3.0 Al–S (2.31 Å) and 3.0 Zn–S (2.41 Å) bonds per nm², for the two new faces together.", "The slab's two sides differ, so its energy and stress are their means, and any pair of numbers is in the order of the terminations.", "The slab is bare and stoichiometric. A learned potential (PET-OMat) chose its cut.", "The remaining notes are on the crystal's structure and ground state.", "The gap in r²SCAN is typically 20 to 30% too narrow, by our tests."], "caution": "Some of these results are doubtful; see the notes after them.", "structure": {"cell": {"a": 3.932, "c": 19.068}, "sites": [["Zn", "3a", 0, 0, 0], ["Al", "3a", 0, 0, 0.4972], ["As", "3a", 0, 0, 0.8733], ["S", "3a", 0, 0, 0.3762]], "relaxed_in": "r²SCAN", "starting_structure": "a calculated one from the Alexandria database", "slab": {"atoms": 32, "thickness_A": 20.3, "surface_cell": {"a": 3.93, "b": 8.75, "gamma": 77.0}}}, "values": {"mean_surface_energy_J_per_m2": null, "ionisation_energy_eV": null, "electron_affinity_eV": null}, "ground_state": {"method": "r²SCAN", "program": "dft", "energy_above_hull_meV_per_atom": 3, "magnetic_order": "none"}, "notes_on_the_results": {"notes": ["As cut, the slab has an electric field inside, from a polar cut or from charge that passes between its sides, and it wasn't relaxed. Another termination of this face needn't have one. Such a field tilts a slab's levels, and makes its energy depend on its thickness. So its figures are unreliable, and none is given as a value."], "on_the_method": {"known_error": "None applies, since it gives no value."}}, "run_times": {"this_property": ["The learned potential PET-OMat, first guess at the structure, which DFT may not use (4 atoms): 11 s on 4 vCPUs (Intel Xeon).", "The learned potential PET-OMat, screening and relaxations of candidate slabs, 4 runs (at most 128 atoms): from 23 s (1 face) to 2.1 min (12 faces) on 16 vCPUs, summing to 4.1 min.", "r²SCAN relaxation in a fixed cell (28 atoms, 9 k-points, cell with vacuum, 4 steps): 26 s on 16 vCPUs (Intel Xeon).", "r²SCAN single point, 3 runs: from 6 s (4 atoms, 156 k-points) to 26 s (28 atoms, 9 k-points, cell with vacuum) on 4 vCPUs, summing to 40 s.", "r²SCAN relaxation in a fixed cell, 3 runs (cell with vacuum): from 12 s (20 atoms, 15 k-points, 5 steps) to 68 s (28 atoms, 36 k-points, 6 steps) on 16 vCPUs (Intel Xeon), summing to 1.8 min.", "r²SCAN single point, 9 runs (cell with vacuum): from 21 s (40 atoms, 9 k-points) to 3.2 min (32 atoms, 98 k-points) on 16 vCPUs (Intel Xeon), summing to 12 min.", "r²SCAN single point, 8 runs: from 12 s (4 atoms, 144 k-points) to 3.9 min (4 atoms, 3,920 k-points) on 4 vCPUs (Intel Xeon), summing to 10 min.", "r²SCAN single point with band energies, 2 runs (cell with vacuum): 67 s (40 atoms, 9 k-points, bands at 20 k-points) and 77 s (28 atoms, 64 k-points, bands at 32 k-points) on 16 vCPUs (Intel Xeon).", "r²SCAN single point with band energies (4 atoms, 108 k-points, bands at 1 k-point): 7 s on 4 vCPUs (Intel Xeon).", "HSE06 single point, 3 runs: from 10 s (4 atoms, 108 k-points) to 75 s (20 atoms, 15 k-points, cell with vacuum) on 16 vCPUs (Intel Xeon), summing to 2.3 min.", "Together these used 6.9 vCPU-hours.", "These runs were for 5 cuts of its faces together."]}}